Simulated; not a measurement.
{"formula": "Ca2ZnRuO6", "space_group": "C2/m", "property": "electronic permittivity and Born charges", "method": {"name": "HSE06 perturbation theory, with the ions held, on the structure from r²SCAN, in its magnetic order", "program": "dft", "known_error": "In our tests of HSE06 on 15 magnetic insulators, beside four in which it gave no value or didn't finish, the electronic permittivity was typically 6% from the measured one, and no crystal's mean error was much over 10%, except in two compounds of Eu, whose values were 20 and 51% too high, but no tested crystal had a moment on a 4d or 5d metal."}, "notes": ["HSE06, or a U, can also open a gap in a crystal that is really a metal, and an insulator's response then doesn't apply to it.", "The indices and the reflectance, at normal incidence, hold well below the gap and above the vibrations, and the polarisability is by Clausius and Mossotti's relation. A single permittivity is a mean over directions, and the single index and the reflectance follow from the mean electronic permittivity. The principal indices are listed lowest first, and the birefringence is their spread.", "Tensors have x along a and y in the plane of a and b, and a Born tensor is that of the atom at its site's listed position, with a row for each direction of the field. An element's sites are numbered in the structure's order.", "The structure's stability wasn't tested in HSE06.", "The remaining notes are on the crystal's structure and ground state.", "Without a U, r²SCAN can turn an insulating oxide or halide with moments into a metal.", "r²SCAN can give a metal moments that are too large, or that the real one lacks, and can choose the wrong order."], "caution": "Some of these results are doubtful; see the notes after them.", "values": {"electronic_permittivity": 7.19, "refractive_index": 2.68, "principal_refractive_indices": [2.535, 2.568, 2.923], "birefringence": 0.387, "reflectance_below_the_gap": 0.209, "electronic_polarisability_Å3_per_formula_unit": 18.5, "electronic_permittivity_tensor": [[7.19, 0, 0.9], [0, 6.43, 0], [0.9, 0, 7.95]], "born_charges_e": [{"site": "Ca", "mean": 2.47, "tensor": [[2.5, 0, 0.2], [0, 2.46, 0], [-0.29, 0, 2.46]]}, {"site": "Zn", "mean": 3.59, "tensor": [[3.59, 0, -0.5], [0, 3.45, 0], [0.92, 0, 3.74]]}, {"site": "Ru", "mean": 7.76, "tensor": [[7.56, 0, 0.25], [0, 7.94, 0], [0.3, 0, 7.77]]}, {"site": "O1", "mean": -2.72, "tensor": [[-2.65, 0, -1.33], [0, -2.01, 0], [-1.37, 0, -3.51]]}, {"site": "O2", "mean": -2.71, "tensor": [[-2.71, 1.09, 0.63], [1.27, -3.07, -0.8], [0.52, -0.77, -2.35]]}]}, "structure": {"cell": {"a": 9.393, "b": 5.443, "c": 5.49, "beta": 125.05}, "sites": [["Ca", "4i", 0.2494, 0, 0.7319], ["Zn", "2a", 0, 0, 0], ["Ru", "2d", 0, 0.5, 0.5], ["O", "4i", 0.263, 0, 0.1643], ["O", "8j", 0.0555, 0.2551, 0.3159]], "relaxed_in": "r²SCAN", "starting_structure": "a calculated one from the Alexandria database"}, "ground_state": {"method": "r²SCAN", "program": "dft", "energy_above_hull_meV_per_atom": 45, "magnetic_order": "ferromagnetic"}, "notes_on_the_results": {"notes": ["The crystal has no gap in r²SCAN, and a separate run found one of 0.68 eV in HSE06.", "Where the gap without exact exchange is narrow or closed, as it is here, HSE06's electronic permittivity can be far off.", "HSE06's first response ended in a higher state of the electrons than its single point, and counts only in this record's times. It was repeated in the lower state, though there may be a still lower one.", "The remaining notes are on the crystal's structure and ground state.", "The ground state leaves out spin–orbit coupling, which is strong on Ru, and can change or remove the moments, and with them the order and any gap."]}, "run_times": {"this_property": ["HSE06 single point (10 atoms, 4×4×4 k-mesh, spin-polarised): 58 s on 16 vCPUs (Intel Xeon).", "HSE06 DFPT permittivity and Born charges with their ground state (10 atoms, 4×4×4 k-mesh, 640-point non-uniform k-mesh for the field's response in a reduced basis, 3×3×3 k-mesh for the exact exchange in that response, spin-polarised): 18 min on 32 vCPUs (Intel Xeon).", "HSE06 DFPT permittivity and Born charges with their ground state, after a single point that gave their start (10 atoms, 4×4×4 k-mesh, 640-point k-mesh for the field's response in a reduced basis, 3×3×3 k-mesh for the exact exchange in that response, spin-polarised): 38 min on 32 vCPUs (Intel Xeon).", "Together these used 30 vCPU-hours."]}}